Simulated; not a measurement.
{"formula": "La2Pd6Ge", "space_group": "C2/m", "property": "optical response and colour of a metal", "method": {"name": "r²SCAN", "program": "dft", "known_error": "In our tests on 21 metals, its reflectance near 633 nm missed the measured one by 4 percentage points in the median, but by 19 to 28 in copper, TiN and AuAl₂, and in an earlier test by 38 in VN."}, "notes": ["The spectrum is that of independent particles, without local fields or spin–orbit coupling. The free electrons' damping isn't calculated, but taken as 0.1 eV. The transitions between bands are smeared by 0.1 eV, and their lifetimes, which would smooth peaks and dips, are left out.", "A reflectance is a flat surface's at normal incidence, and the colour is that of its mirror reflection in daylight. They and ε are means over polarisations. The film is free-standing and has that mean ε, and the sunlight is AM1.5G. The sphere is far smaller than the wavelength, and a value for a range is a mean over photon energy.", "r²SCAN misplaces the f levels of La, so the transitions from or to them are unreliable.", "The lowest plasmon is taken as the first energy at which ε₁ rises through zero with an ε₂ under 2, or under 5 if that zero is sharp. The strongest peak of energy loss can lie far higher. Over 8 eV ε₁ often grazes zero, so the plasmon can be many eV wide, and another zero could have counted. Its energy hasn't been tested against measurement."], "structure": {"cell": {"a": 9.948, "b": 5.709, "c": 6.214, "beta": 104.01}, "sites": [["La", "4i", 0.3628, 0, 0.1763], ["Pd", "4i", 0.1199, 0, 0.6915], ["Pd", "8j", 0.1374, 0.2554, 0.3124], ["Ge", "2a", 0, 0, 0]], "relaxed_in": "r²SCAN", "starting_structure": "a calculated one from the Alexandria database"}, "values": {"unscreened_plasma_energy_of_free_electrons_eV": 3.43, "least_unscreened_plasma_energy_over_polarisations_eV": 3.05, "polarisation_of_plasmon_and_onset": "in the direction in which the crystal conducts best", "lowest_plasmon_eV": 10.44, "interband_onset_eV": null, "reflectance_percent": {"450 nm": 46, "550 nm": 47, "633 nm": 53, "650 nm": 54}, "permittivity_at_633_nm": {"ε1": -0.78, "ε2": 17}, "interband_ε2": {"0.5 eV": 43, "0.75 eV": 32, "1 eV": 21, "1.25 eV": 22, "1.5 eV": 24, "2 eV": 16, "3 eV": 14, "5 eV": 8.9}, "plasmonic_quality_−ε1/ε2_at_633_nm": 0.05, "colour_CIELAB": {"L*": 75, "a*": 3, "b*": 2, "C*": 4}, "sunlight_absorbed_by_an_opaque_piece_percent": 46, "daylight_through_a_10_nm_film_percent": 30, "width_of_hyperbolic_range_eV": 0.0, "absorption_of_a_small_sphere_in_water_um2_per_um3": {"400 to 700 nm": 16, "700 to 1350 nm": 5.4}, "mean_interband_ε2_from_800_to_2500_nm": 26}, "ground_state": {"method": "r²SCAN", "program": "dft", "energy_above_hull_meV_per_atom": 40, "magnetic_order": "none"}, "notes_on_the_results": {"notes": ["The free electrons' plasma energy is 3.43 eV (3.9 at 37° from c, 3.3 along b and 3.0 at 23° from a). The plasmon is given for light polarised in the direction in which the crystal conducts best. That polarisation's ε₁ first rises through zero at 2.53 eV, but with an ε₂ of 12 that is too damped to count as a plasmon. The lowest zero that is sharp, or has little loss, is the plasmon at 10.44 eV.", "For light polarised in the direction in which the crystal conducts best, the ε₂ of the transitions between bands is already over 1 at 0.3 eV, the lowest energy that is looked at, so no onset is given. A clear window, in which it stays under 1 just above the plasmon, is looked for only where the plasmon lies under 5 eV.", "At 633 nm, by axis, ε is −3.5 + 16i nearly perpendicular to the ab plane, −2.1 + 17i at 7° from a and 3.2 + 18i along b. Depending on the polarisation, the reflectance runs from 50 to 54%, a contrast of 5 points by the unrounded values.", "The absorption of a small sphere of it in water has no strong, clear peak between 0.5 and 5 eV, but rises to 56 μm² per μm³ by 5 eV. The sphere's plasmon needs ε₁ near −3.5 and a small ε₂.", "From 0.86 eV to 2.57 eV, ε₁ is negative for one polarisation and positive for another, and that is the widest of several such stretches. But to count as hyperbolic it has to be larger in size than ε₂ in both, and no such range is 0.05 eV wide. Within that stretch it comes nearest at 1.09 eV, where ε is −16 + 25i at 25° from c and 9.7 + 15i along b.", "The remaining notes are on the crystal's structure and ground state.", "Another structure of this formula, one built by analogy with a form of La₂Pd₆Be, in space group R-3m, lies 37 meV per atom below the crystal."]}, "run_times": {"this_property": ["r²SCAN single point with independent-particle optics (9 atoms, 384 k-points, 177 bands, k·p interpolation between the k-points): 5.2 min on 4 vCPUs (AMD EPYC)."]}}